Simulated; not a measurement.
{"formula": "W2MoSe2S4", "space_group": "P3m1", "property": "electric field gradients and quadrupole couplings", "method": {"name": "r²SCAN+rVV10", "program": "dft", "known_error": "In our tests on 74 crystals, 83 quadrupole couplings of various elements lay typically 10% from the measured ones, and within 25% four times in five, though small ones can be far off."}, "notes": ["The gradients are for atoms at rest. Vzz is the tensor's principal value of largest size. A coupling is the size of eQVzz/h, for the isotope's tabulated quadrupole moment Q (Stone, IAEA, INDC(NDS)-0833, 2021). A site's number counts its element's sites in the structure's order.", "Spin–orbit coupling is left out, which can move the gradients at and beside W. In our tests it moved some heavy elements' by next to nothing, and Bi's in Bi₂Se₃ by over half.", "We haven't compared a gradient at W1 and W2 with measurement, so the known error doesn't cover it."], "caution": "The crystal's structure or ground state is in some doubt; see the notes after the results.", "values": {"sites": {"W1": {"Vzz_1e21_V_per_m2": -18.4, "asymmetry": 0.0}, "W2": {"Vzz_1e21_V_per_m2": -18.5, "asymmetry": 0.0}, "Mo": {"Vzz_1e21_V_per_m2": -5.43, "asymmetry": 0.0, "isotope": "95Mo", "quadrupole_coupling_size_MHz": 2.89, "highest_NQR_line_MHz": 0.866}, "Se1": {"Vzz_1e21_V_per_m2": -9.77, "asymmetry": 0.0}, "Se2": {"Vzz_1e21_V_per_m2": -10.1, "asymmetry": 0.0}, "S1": {"Vzz_1e21_V_per_m2": -5.09, "asymmetry": 0.0, "Vzz_axis": "along c", "isotope": "33S", "quadrupole_coupling_size_MHz": 8.54, "highest_NQR_line_MHz": 4.27}, "S2": {"Vzz_1e21_V_per_m2": -5.01, "asymmetry": 0.0, "Vzz_axis": "along c", "isotope": "33S", "quadrupole_coupling_size_MHz": 8.41, "highest_NQR_line_MHz": 4.21}, "S3": {"Vzz_1e21_V_per_m2": -5.1, "asymmetry": 0.0, "Vzz_axis": "along c", "isotope": "33S", "quadrupole_coupling_size_MHz": 8.56, "highest_NQR_line_MHz": 4.28}, "S4": {"Vzz_1e21_V_per_m2": -5.21, "asymmetry": 0.0, "Vzz_axis": "along c", "isotope": "33S", "quadrupole_coupling_size_MHz": 8.74, "highest_NQR_line_MHz": 4.37}}}, "structure": {"cell": {"a": 3.21, "c": 19.653}, "sites": [["W", "1a", 0, 0, 0], ["W", "1b", "1/3", "2/3", 0.3163], ["Mo", "1a", 0, 0, 0.6433], ["Se", "1b", "1/3", "2/3", 0.5572], ["Se", "1b", "1/3", "2/3", 0.7293], ["S", "1a", 0, 0, 0.2375], ["S", "1a", 0, 0, 0.3951], ["S", "1b", "1/3", "2/3", 0.0788], ["S", "1b", "1/3", "2/3", 0.9212]], "relaxed_in": "r²SCAN+rVV10", "starting_structure": "a calculated one from the Alexandria database"}, "ground_state": {"method": "r²SCAN+rVV10", "program": "dft", "energy_above_hull_meV_per_atom": 20, "magnetic_order": "none"}, "notes_on_the_results": {"notes": ["By Löwdin's projections, S1's p orbital along the axis of Vzz holds 1.56 electrons, and the two across it 1.40 each on average; S3's p orbital along the axis of Vzz holds 1.56 electrons, and the two across it 1.40 each on average; S4's p orbital along the axis of Vzz holds 1.56 electrons, and the two across it 1.40 each on average. These counts move charge from anions to cations, so they compare only between sites with like neighbours, and to about 0.03 electron. In our tests an imbalance of under 0.2 electron followed the gradient poorly.", "The remaining notes are on the crystal's structure and ground state.", "At its size, the gap in r²SCAN+rVV10 is typically 20 to 40% too narrow, by our tests, and can be under half the real one."]}, "run_times": {"this_property": ["r²SCAN+rVV10 single point with electric field gradients (9 atoms, 288 k-points): 19 s on 4 vCPUs (AMD EPYC).", "r²SCAN+rVV10 single point (9 atoms, 288 k-points): 16 s on 4 vCPUs (AMD EPYC).", "Together these used 2.3 vCPU-minutes."]}}